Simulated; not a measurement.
{"formula": "Zr3Fe2", "space_group": "P4/mmm", "property": "plasma frequency and Fermi velocity", "method": {"name": "r²SCAN", "program": "The DFT code and BoltzTraP2 26.3.1", "known_error": "In our tests on 28 metals, its plasma frequencies missed the measured ones by 13% in the median and were mostly too high, most of all in the magnets Fe and FeSn, at 1.7 and 2.6 times the measured."}, "notes": ["BoltzTraP2 interpolated the bands from 1095 irreducible k-points. The sums over the Fermi surface are at 300 K, without spin–orbit coupling. The plasma frequency is Drude's, unscreened. All electrons are taken to have one mean free path λ, which isn't calculated. Correlations that make electrons heavier are left out.", "These are the figures of the magnetic order that is given, and can change much with that order.", "The remaining notes are on the crystal's structure and ground state.", "r²SCAN puts the magnetic metals Cr, Fe and Co too low in energy beside many of their compounds, so one that has been made can seem unstable, most of all where that element is among its competing phases.", "r²SCAN can give a metal moments that are too large, or that the real one lacks, and can choose the wrong order."], "structure": {"cell": {"a": 3.229, "c": 16.908}, "sites": [["Zr", "1a", 0, 0, 0], ["Zr", "1d", 0.5, 0.5, 0.5], ["Zr", "2g", 0, 0, 0.1853], ["Zr", "2g", 0, 0, 0.3701], ["Fe", "2h", 0.5, 0.5, 0.093], ["Fe", "2h", 0.5, 0.5, 0.28]], "relaxed_in": "r²SCAN", "starting_structure": "a guess, made by putting other elements into a known structure and scaling its cell"}, "values": {"plasma_frequency_eV": 3.19, "rms_fermi_velocity_1e5_m_per_s": 2.95, "resistivity_times_mean_free_path_1e-16_ohm_m2": 16.1, "lowest_plasma_frequency_eV": 1.32, "highest_plasma_frequency_eV": 3.79, "resistivity_times_mean_free_path_along_best_axis_1e-16_ohm_m2": 11.6, "resistivity_times_mean_free_path_along_worst_axis_1e-16_ohm_m2": 72.7}, "ground_state": {"method": "r²SCAN", "program": "dft", "energy_above_hull_meV_per_atom": 112, "magnetic_order": "antiferromagnetic"}, "notes_on_the_results": {"notes": ["The plasma frequency is 3.79 eV in the ab plane and 1.32 along c, with a root mean square of 3.19. On their own k-mesh, these sums have 0.79 states per eV and atom at the Fermi level.", "The resistivity times λ is 11.6 × 10⁻¹⁶ Ω m² in the ab plane and 72.7 along c, with a harmonic mean of 16.1."]}, "run_times": {"this_property": ["r²SCAN single point with band energies, 13 runs (20 atoms, 242 k-points, spin-polarised): from 41 s (bands at 36 k-points) to 2.6 min (bands at 320 k-points) on 16 vCPUs (AMD EPYC), summing to 24 min.", "BoltzTraP2, band interpolation and Boltzmann transport, 5 runs (20 atoms, 42 bands): from 5 s (90 irreducible k-points) to 16 s (1,095 irreducible k-points) on 4 vCPUs (AMD EPYC), summing to 44 s.", "Together these used 6.4 vCPU-hours."]}}